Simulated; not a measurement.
{"material": "amorphous Si₅₄Zr₁₈Ca₁₅B₁₃ oxide", "family": "silicate glasses and oxynitrides", "design": {"base": "Si", "second": "Zr", "second_percent": 18, "third": "B", "third_percent": 13, "fourth": "Ca", "fourth_percent": 15, "nitrogen": 0}, "nominal_atomic_percent": {"B": 4.67, "Ca": 5.39, "O": 64.09, "Si": 19.39, "Zr": 6.46}, "method": "One cell of this glass, which learned potentials quenched from the melt and DFT then relaxed. One cell's values scatter about the glass's. Springs kept the hot anions from pairing. So fast a quench leaves more disorder than a real glass has, and the composition may really crystallise or unmix. VASP then calculated the cells in r²SCAN+rVV10 at one k-point, without spin. A cell counts as relaxed if no force is over 0.15 eV/Å. A learned potential proposes how the ions follow a strain or a field, and directions in which it slides are pinned. That can leave one cell's modulus a fifth too high. The moduli are Voigt's averages, an upper bound. Neighbours are counted within 1.32 times the cation's usual distance to its three nearest anions, and their means are over the cations. The mean bond length averages each kind of bond's median. The formation energy is from the elements' crystals and molecules, whose runs had their own cutoff and k-meshes, with no correction. The electrons' responses are plain r²SCAN's. The spectrum is of independent electrons on a finer mesh, with the empty bands raised by HSE06's shift. Tauc's line is fitted where α is 30,000 to 200,000 per cm, and no gap is given where it ends well below the cells' lowest transitions. The index is at 633 nm, from ε∞ in a finite field, with that spectrum's dispersion.", "check_against_measurements": {"summary": "Against measurements on dense films and bulk glasses of oxides and oxynitrides, this method's mean error, and its root-mean-square error in a change, were: density 1% low and 5% (45 cases); Young's modulus 18% low and 21% (29 cases); index 1% high and 3% (34 cases); dielectric constant κ 3% low and 37% (76 cases); Tauc gap 13% low and 23% (31 cases, and 1 with no value). Over amorphous materials of all sorts, they were 1% high and 2% for 50 bond lengths, and 1% high and 13% for 53 coordination numbers. No formation energy or thermal conductivity was compared.", "properties": {"density": {"bar": "met", "least_change_taken_as_resolved": "12%"}, "Young's modulus": {"bar": "missed, with an error in a change of 21% (23% among films), against a bar of 11% and 64% for predicting no change", "least_change_taken_as_resolved": "26%"}, "refractive index": {"bar": "missed, with an error in a change of 4.1% among films, against a bar of 3.5% and 19% for predicting no change", "least_change_taken_as_resolved": "7%"}, "dielectric constant κ": {"bar": "missed, with an error in a change of 37% (45% among films), against a bar of 15% and 90% for predicting no change", "least_change_taken_as_resolved": "57%"}, "Tauc gap": {"bar": "missed, with an error in a change of 23%, against a bar of 9% and 39% for predicting no change", "least_change_taken_as_resolved": "26%"}, "mean bond length": {"bar": "missed, with an error in a change of 2.7% among films, against a bar of 2% and 22% for predicting no change", "least_change_taken_as_resolved": "4%"}, "mean coordination number": {"bar": "missed, with an error in a change of 13% (15% among films), against a bar of 10% and 69% for predicting no change", "least_change_taken_as_resolved": "17%"}}}, "atoms_in_the_cell": {"B": 4, "Ca": 6, "O": 62, "Si": 19, "Zr": 6}, "density_g_per_cm3": 2.98, "youngs_modulus_gpa": 78.65, "mean_coordination": 4.743, "mean_bond_length_angstrom": 1.912, "formation_energy_ev_per_atom": -3.138, "bulk_modulus_gpa": 56.429, "shear_modulus_gpa": 31.021, "failures": [], "structure_from_the_learned_potential": {"cubic_cell_side_angstrom": 10.971, "positions_angstrom": {"B": [[1.826, 4.71, 7.785], [8.213, 9.778, 8.199], [8.085, 10.271, 5.751], [0.392, 10.476, 2.254]], "Ca": [[7.718, 1.026, 10.249], [3.553, 0.967, 6.713], [10.464, 7.287, 7.142], [5.216, 6.01, 10.244], [2.829, 0.066, 0.547], [6.568, 6.672, 6.787]], "O": [[1.351, 8.42, 8.121], [10.674, 1.123, 5.695], [2.991, 5.84, 0.987], [1.54, 10.067, 2.844], [9.144, 10.299, 0.403], [8.546, 6.733, 5.805], [2.126, 0.079, 5.185], [8.968, 4.962, 3.833], [4.856, 10.783, 5.154], [0.431, 0.401, 1.222], [9.301, 2.357, 3.758], [5.214, 8.886, 7.037], [9.873, 1.393, 10.07], [4.003, 2.664, 4.873], [1.201, 7.506, 2.106], [0.097, 9.39, 5.559], [8.452, 0.145, 4.767], [2.569, 8.081, 4.508], [3.011, 9.873, 9.405], [4.243, 2.901, 7.624], [4.865, 0.38, 8.425], [3.812, 4.004, 10.033], [5.377, 4.811, 1.444], [4.469, 6.261, 5.792], [0.523, 10.202, 9.982], [3.48, 1.025, 2.792], [5.26, 8.25, 10.936], [7.793, 3.615, 1.901], [5.611, 2.606, 2.801], [9.03, 8.717, 8.569], [4.074, 9.518, 1.969], [9.694, 4.079, 10.364], [0.327, 5.723, 0.51], [9.203, 6.327, 9.02], [7.186, 9.287, 5.424], [1.452, 5.969, 8.288], [7.189, 10.135, 8.977], [1.826, 7.532, 10.457], [9.277, 7.553, 3.266], [8.56, 10.415, 7.019], [10.392, 3.733, 1.921], [6.847, 2.336, 8.451], [6.368, 4.274, 6.61], [1.277, 3.35, 0.159], [8.689, 4.13, 7.921], [2.917, 1.687, 9.98], [3.846, 7.269, 8.761], [7.161, 4.941, 9.988], [6.089, 2.482, 0.186], [5.0, 8.406, 4.402], [6.735, 7.471, 8.895], [8.373, 7.701, 0.129], [10.282, 9.768, 2.69], [8.241, 2.361, 6.141], [3.262, 3.699, 2.583], [10.925, 6.591, 4.888], [1.609, 3.614, 8.566], [2.373, 4.629, 6.566], [5.282, 10.735, 10.953], [4.021, 6.13, 3.32], [6.742, 9.433, 1.927], [1.269, 10.946, 7.526]], "Si": [[7.489, 3.248, 7.28], [3.89, 5.101, 2.092], [1.58, 6.666, 0.813], [1.543, 9.922, 8.768], [9.095, 3.678, 2.86], [0.714, 10.838, 5.956], [8.621, 4.803, 9.404], [2.265, 7.264, 8.909], [8.229, 7.561, 9.502], [9.334, 6.403, 4.461], [10.443, 0.162, 10.828], [10.888, 4.169, 0.451], [9.199, 1.549, 5.143], [4.065, 2.438, 3.264], [3.923, 7.155, 4.562], [2.384, 3.226, 9.952], [6.247, 3.376, 1.509], [5.585, 9.411, 5.585], [5.391, 9.47, 1.015]], "Zr": [[3.394, 10.155, 3.767], [0.474, 8.249, 3.801], [4.951, 2.149, 9.374], [8.597, 8.855, 1.702], [4.293, 4.163, 6.163], [5.099, 9.376, 9.083]]}}, "structure_relaxed_by_dft": {"cubic_cell_side_angstrom": 10.95, "positions_angstrom": {"B": [[1.809, 4.684, 7.761], [8.223, 9.766, 8.189], [8.093, 10.238, 5.734], [0.393, 10.461, 2.245]], "Ca": [[7.709, 1.026, 10.248], [3.558, 0.969, 6.698], [10.444, 7.279, 7.15], [5.209, 6.013, 10.229], [2.828, 0.053, 0.544], [6.537, 6.661, 6.801]], "O": [[1.372, 8.4, 8.083], [10.655, 1.134, 5.686], [2.983, 5.846, 0.985], [1.546, 10.054, 2.829], [9.123, 10.269, 0.397], [8.52, 6.724, 5.833], [2.127, 0.078, 5.175], [8.934, 4.951, 3.853], [4.859, 10.775, 5.135], [0.428, 0.4, 1.204], [9.285, 2.347, 3.732], [5.197, 8.876, 7.024], [9.858, 1.38, 10.022], [3.987, 2.64, 4.858], [1.174, 7.501, 2.094], [0.09, 9.377, 5.559], [8.443, 0.137, 4.745], [2.551, 8.061, 4.505], [3.023, 9.848, 9.382], [4.232, 2.911, 7.608], [4.861, 0.39, 8.407], [3.789, 3.991, 10.018], [5.368, 4.813, 1.439], [4.449, 6.26, 5.807], [0.518, 10.157, 9.954], [3.477, 1.013, 2.765], [5.266, 8.237, 10.914], [7.782, 3.63, 1.891], [5.606, 2.605, 2.796], [9.037, 8.711, 8.592], [4.05, 9.471, 1.96], [9.658, 4.057, 10.349], [0.332, 5.719, 0.464], [9.19, 6.313, 9.016], [7.179, 9.26, 5.42], [1.448, 5.944, 8.277], [7.188, 10.141, 8.949], [1.833, 7.538, 10.423], [9.253, 7.544, 3.291], [8.58, 10.373, 6.998], [10.379, 3.763, 1.929], [6.839, 2.332, 8.434], [6.35, 4.273, 6.596], [1.26, 3.328, 0.159], [8.681, 4.121, 7.893], [2.904, 1.666, 9.951], [3.856, 7.219, 8.73], [7.132, 4.93, 9.943], [6.077, 2.485, 0.184], [4.985, 8.387, 4.399], [6.734, 7.486, 8.884], [8.351, 7.673, 0.159], [10.26, 9.757, 2.695], [8.208, 2.349, 6.113], [3.251, 3.684, 2.559], [10.9, 6.579, 4.901], [1.588, 3.588, 8.543], [2.354, 4.605, 6.536], [5.277, 10.725, 10.946], [4.021, 6.106, 3.33], [6.724, 9.426, 1.95], [1.265, 10.933, 7.517]], "Si": [[7.472, 3.243, 7.255], [3.877, 5.096, 2.087], [1.573, 6.671, 0.798], [1.553, 9.899, 8.747], [9.078, 3.685, 2.86], [0.713, 10.826, 5.947], [8.603, 4.788, 9.378], [2.273, 7.238, 8.88], [8.225, 7.551, 9.507], [9.305, 6.389, 4.484], [10.423, 0.149, 10.792], [10.861, 4.168, 0.447], [9.181, 1.548, 5.12], [4.055, 2.426, 3.249], [3.904, 7.139, 4.566], [2.363, 3.202, 9.931], [6.239, 3.381, 1.505], [5.581, 9.4, 5.572], [5.38, 9.451, 1.023]], "Zr": [[3.389, 10.135, 3.756], [0.464, 8.233, 3.807], [4.945, 2.159, 9.355], [8.578, 8.841, 1.724], [4.274, 4.157, 6.132], [5.114, 9.37, 9.065]]}}, "run_times": ["melt and quench on the learned potential PET-MAD-S 1.6 (with VASP's single points, to correct its pressure), 6 runs (97 to 100 atoms): 3,854 to 6,177 s each on 4 vCPUs (AMD EPYC, Intel Xeon).", "r²SCAN+rVV10 relaxation in VASP, 6 runs (97 to 100 atoms): 283 to 912 s each on 16 vCPUs (AMD EPYC, Intel Xeon).", "r²SCAN response to a field in VASP, 4 runs (98 to 100 atoms): 1,355 to 2,144 s each on 16 vCPUs (AMD EPYC, Intel Xeon).", "r²SCAN response to a field in VASP (again, by damped steps, as the Born charges had missed their sum rule), 4 runs (98 to 100 atoms): 2,669 to 5,088 s each on 16 vCPUs (AMD EPYC).", "r²SCAN+rVV10 force constants in VASP, 4 runs (98 to 100 atoms): 633 to 959 s each on 16 vCPUs (AMD EPYC).", "r²SCAN+rVV10 elastic constants in VASP, 6 runs (97 to 100 atoms): 715 to 1,220 s each on 16 vCPUs (AMD EPYC, Intel Xeon).", "HSE06 levels in VASP, 4 runs (98 to 100 atoms): 159 to 214 s each on 16 vCPUs (AMD EPYC).", "r²SCAN optical spectrum in VASP, 4 runs (98 to 100 atoms): 863 to 1,224 s each on 16 vCPUs (AMD EPYC)."]}